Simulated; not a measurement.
{"formula": "CaHf2TeO8", "space_group": "Cmmm", "property": "electric field gradients and quadrupole couplings", "method": {"name": "r²SCAN", "program": "dft", "known_error": "In our tests on 74 crystals, 83 quadrupole couplings of various elements lay typically 10% from the measured ones, and within 25% four times in five, though small ones can be far off."}, "notes": ["The gradients are for atoms at rest. Vzz is the tensor's principal value of largest size. A coupling is the size of eQVzz/h, for the isotope's tabulated quadrupole moment Q (Stone, IAEA, INDC(NDS)-0833, 2021). A site's number counts its element's sites in the structure's order.", "Spin–orbit coupling is left out, which can move the gradients at and beside Hf and Te. In our tests it moved some heavy elements' by next to nothing, and Bi's in Bi₂Se₃ by over half.", "The remaining notes are on the crystal's structure and ground state.", "The gap in r²SCAN is typically 20 to 30% too narrow, by our tests."], "structure": {"cell": {"a": 6.727, "b": 6.869, "c": 6.562}, "sites": [["Ca", "2a", 0, 0, 0], ["Hf", "4l", 0, 0.5, 0.2445], ["Te", "2d", 0, 0, 0.5], ["O", "4i", 0, 0.3207, 0], ["O", "4j", 0, 0.2867, 0.5], ["O", "8o", 0.196, 0, 0.289]], "relaxed_in": "r²SCAN", "starting_structure": "a calculated one from the Alexandria database"}, "values": {"sites": {"Ca": {"Vzz_1e21_V_per_m2": 5.56, "asymmetry": 0.4, "isotope": "43Ca", "quadrupole_coupling_size_MHz": 5.48, "highest_NQR_line_MHz": 1.16}, "Hf": {"Vzz_1e21_V_per_m2": 17.6, "asymmetry": 0.28, "isotope": "177Hf", "quadrupole_coupling_size_MHz": 1433, "highest_NQR_line_MHz": 305}, "Te": {"Vzz_1e21_V_per_m2": 6.47, "asymmetry": 0.46}, "O1": {"Vzz_1e21_V_per_m2": -2.23, "asymmetry": 0.01, "Vzz_axis": "along b (towards a neighbouring Ca)", "isotope": "17O", "quadrupole_coupling_size_MHz": 1.38, "highest_NQR_line_MHz": 0.414}, "O2": {"Vzz_1e21_V_per_m2": 12.1, "asymmetry": 0.57, "Vzz_axis": "along b (towards a neighbouring Te)", "isotope": "17O", "quadrupole_coupling_size_MHz": 7.46, "highest_NQR_line_MHz": 2.12}, "O3": {"Vzz_1e21_V_per_m2": 11.9, "asymmetry": 0.12, "Vzz_axis": "towards a neighbouring Te", "isotope": "17O", "quadrupole_coupling_size_MHz": 7.34, "highest_NQR_line_MHz": 2.19}}}, "ground_state": {"method": "r²SCAN", "program": "dft", "energy_above_hull_meV_per_atom": 59, "magnetic_order": "none"}, "notes_on_the_results": {"notes": ["By Löwdin's projections, O1's p orbital along the axis of Vzz holds 1.67 electrons, and the two across it 1.66 each on average; O2's p orbital along the axis of Vzz holds 1.50 electrons, and the two across it 1.79 each on average; O3's p orbital along the axis of Vzz holds 1.50 electrons, and the two across it 1.78 each on average. These counts move charge from anions to cations, so they compare only between sites with like neighbours, and to about 0.03 electron. In our tests such counts followed large changes of a gradient, but not always those of about 10%."]}, "run_times": {"this_property": ["r²SCAN single point with electric field gradients (12 atoms, 256 k-points): 16 s on 4 vCPUs (AMD EPYC).", "r²SCAN single point (12 atoms, 256 k-points): 20 s on 4 vCPUs (AMD EPYC).", "Together these used 2.4 vCPU-minutes."]}}